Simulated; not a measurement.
{"formula": "Fe3Ir", "space_group": "R-3m", "property": "Mössbauer parameters", "of": {"nucleus": "193Ir"}, "method": {"name": "r²SCAN", "program": "dft", "known_error": "These runs use the DFT code's usual PAW data, as the ground state did."}, "notes": ["The hyperfine field rests on the calculated magnetic order, leaves out its orbital and dipolar parts, which can be as large, and isn't given as a value. It has hardly been tested at this nucleus, and may be several times off.", "Spin–orbit coupling is left out, which can move the gradients at and beside Ir. In our tests it moved some heavy elements' by next to nothing, and Bi's in Bi₂Se₃ by over half.", "The gradients are those of the magnetic state, whose order, uneven filling of the orbitals or slight distortion can give a site a gradient or an asymmetry that the structure's symmetry forbids.", "The remaining notes are on the crystal's structure and ground state.", "r²SCAN puts the magnetic metals Cr, Fe and Co too low in energy beside many of their compounds, so one that has been made can seem unstable, most of all where that element is among its competing phases.", "The magnetic orders were compared without spin–orbit coupling, which is strong on Ir, and can change which is lowest.", "r²SCAN can give a metal moments that are too large, or that the real one lacks, and can choose the wrong order."], "structure": {"cell": {"a": 8.215, "c": 2.633}, "sites": [["Fe", "9d", 0.5, 0, 0.5], ["Ir", "3b", 0, 0, 0.5]], "relaxed_in": "r²SCAN", "starting_structure": "a calculated one from the Alexandria database"}, "values": {"sites": {"Ir": {"isomer_shift_mm_per_s": 0.94, "quadrupole_splitting_mm_per_s": -0.77, "Vzz_1e21_V_per_m2": -4.99, "asymmetry": 0, "Vzz_axis": "along c (towards a neighbouring Ir)", "contact_hyperfine_field_T": null}}}, "ground_state": {"method": "r²SCAN", "program": "dft", "energy_above_hull_meV_per_atom": 57, "magnetic_order": "ferromagnetic"}, "notes_on_the_results": {"notes": ["The parameters are for atoms at rest. Velocities are for the γ ray of 73 keV. The splitting has the sign of eQVzz, for the ground level's tabulated quadrupole moment Q of +751 mb (Stone, IAEA, INDC(NDS)-0833, 2021).", "At Ir, a coarser mesh of k-points changes the quadrupole splitting by 0.05 mm/s.", "At Ir the calculation gives a contact hyperfine field of −103.6 T, counted as positive along the crystal's net spin moment.", "By Löwdin's projections in the DFT code, Ir's d orbitals hold 8.09 electrons, and dxy + dx²−y² − (dxz + dyz)/2 − dz² is +0.12, with z along the axis of Vzz. These counts move charge from anions to cations, so they compare only between sites with like neighbours, and to about 0.03 electron. A positive imbalance makes Vzz more positive, but uneven p orbitals, which aren't counted, often outweigh it.", "The isomer shift is against Ir metal, from the density at the nucleus by a straight line that is fitted to the measured shifts of 7 sites. So few sites make the known error itself unsure, and five of them are complex ions, which we calculated in salts of our own choice.", "The remaining notes are on the crystal's structure and ground state.", "The crystal lies 57 meV per atom above another structure of this formula, one built by analogy with a form of Fe₃Co, in space group P4/mmm."]}, "run_times": {"this_property": ["r²SCAN single point with electric field gradients (4 atoms, 21,296 k-points, spin-polarised): 2.1 min on 16 vCPUs (Intel Xeon).", "r²SCAN single point with electric field gradients on a coarser k-mesh as a check (4 atoms, 8,192 k-points, spin-polarised): 98 s on 4 vCPUs (Intel Xeon).", "r²SCAN single point (4 atoms, 4,394 k-points, spin-polarised): 27 s on 16 vCPUs (AMD EPYC).", "Together these used 48 vCPU-minutes."]}}